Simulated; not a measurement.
{"series": "Mo adatoms on Ru(0001), under strain", "what_changes": "the biaxial strain", "about": "These values are gathered from the members' own records, and the series may have further members that aren't given here. A pair of members is compared in the methods that have both. The methods disagree on it if two put it in opposite orders, each by more than any stated margin, and it's otherwise too close to tell if one is within that margin. Signs are counted likewise. A percentage is null where the mean size is within the margin. Agreement between methods doesn't show that they're right.", "quantities": [{"quantity": "barrier for hopping, in the easiest direction, in eV", "methods_and_checks": [{"for": ["3% of biaxial compression", "1.5% of biaxial compression", "1.5% of biaxial tension", "3% of biaxial tension"], "about": "Plane-wave PAW in the DFT code. Sites and paths were searched on a learned potential that was corrected to each member's first method, and were converged in every semilocal one, while any hybrid's values are single points. A barrier for hopping is the highest saddle on the lowest route that was found from the adatom's lowest site to a copy of it, less that site's energy. On flat faces, mostly of metals, r²SCAN+rVV10's barriers have a median error of 26% against 87 measurements, which misses our mark of 20%. No strained, capped, alloyed or partly covered metal was among them."}, {"for": ["no strain"], "about": "Plane-wave PAW in the DFT code. Sites and paths were searched on a learned potential that was corrected to each member's first method, and were converged in every semilocal one, while any hybrid's values are single points. A barrier for hopping is the highest saddle on the lowest route that was found from the adatom's lowest site to a copy of it, less that site's energy. On flat faces, mostly of metals, r²SCAN+rVV10's barriers have a median error of 26% against 87 measurements, which misses our mark of 20%."}], "members": [{"member": "3% of biaxial compression", "r²SCAN+rVV10": 0.565, "PBEsol": 0.556, "RPBE": 0.521}, {"member": "1.5% of biaxial compression", "r²SCAN+rVV10": 0.59, "PBEsol": 0.583, "RPBE": 0.545}, {"member": "no strain", "r²SCAN+rVV10": 0.6, "PBEsol": 0.594, "RPBE": 0.557}, {"member": "1.5% of biaxial tension", "r²SCAN+rVV10": 0.585, "PBEsol": 0.58, "RPBE": 0.547}, {"member": "3% of biaxial tension", "r²SCAN+rVV10": 0.546, "PBEsol": 0.536, "RPBE": 0.51}], "agreement": {"margin": 0.02, "all methods": {"on_each_member's_sign": {"agree": 5, "disagree": 0}, "on_each_pair's_order": {"agree": 5, "disagree": 0, "too_close_to_tell": 5}}, "PBEsol against r²SCAN+rVV10": {"on_each_member's_sign": {"agree": 5, "disagree": 0}, "on_each_pair's_order": {"agree": 5, "disagree": 0, "too_close_to_tell": 5}, "mean_difference": -0.0074, "mean_absolute_difference_as_percent_of_the_mean_size": 1.3, "mean_absolute_difference_in_changes_between_members_as_percent_of_their_mean_size": 9.8}, "RPBE against r²SCAN+rVV10": {"on_each_member's_sign": {"agree": 5, "disagree": 0}, "on_each_pair's_order": {"agree": 5, "disagree": 0, "too_close_to_tell": 5}, "mean_difference": -0.0412, "mean_absolute_difference_as_percent_of_the_mean_size": 7.1, "mean_absolute_difference_in_changes_between_members_as_percent_of_their_mean_size": 18.0}}}, {"quantity": "adsorption energy, in eV", "methods_and_checks": ["Plane-wave PAW in the DFT code. Sites and paths were searched on a learned potential that was corrected to each member's first method, and were converged in every semilocal one, while any hybrid's values are single points. An adsorption energy is from the clean slab and the free atom, and is negative where the atom binds. Against 26 measured adsorption energies of metal atoms, nearly all on metals, r²SCAN+rVV10's median error is 26% (0.53 eV; always guessing the measured median gives 15%), and it binds too strongly in 21. That misses our mark of 10%."], "members": [{"member": "3% of biaxial compression", "r²SCAN+rVV10": -4.809, "PBEsol": -5.862, "RPBE": -4.59}, {"member": "1.5% of biaxial compression", "r²SCAN+rVV10": -4.942, "PBEsol": -5.995, "RPBE": -4.698}, {"member": "no strain", "r²SCAN+rVV10": -5.057, "PBEsol": -6.111, "RPBE": -4.798}, {"member": "1.5% of biaxial tension", "r²SCAN+rVV10": -5.18, "PBEsol": -6.23, "RPBE": -4.902}, {"member": "3% of biaxial tension", "r²SCAN+rVV10": -5.286, "PBEsol": -6.334, "RPBE": -4.989}], "agreement": {"margin": 0.02, "all methods": {"on_each_member's_sign": {"agree": 5, "disagree": 0}, "on_each_pair's_order": {"agree": 10, "disagree": 0}}, "PBEsol against r²SCAN+rVV10": {"on_each_member's_sign": {"agree": 5, "disagree": 0}, "on_each_pair's_order": {"agree": 10, "disagree": 0}, "mean_difference": -1.05, "mean_absolute_difference_as_percent_of_the_mean_size": 20.8, "mean_absolute_difference_in_changes_between_members_as_percent_of_their_mean_size": 1.3}, "RPBE against r²SCAN+rVV10": {"on_each_member's_sign": {"agree": 5, "disagree": 0}, "on_each_pair's_order": {"agree": 10, "disagree": 0}, "mean_difference": 0.259, "mean_absolute_difference_as_percent_of_the_mean_size": 5.1, "mean_absolute_difference_in_changes_between_members_as_percent_of_their_mean_size": 15.9}}}]}